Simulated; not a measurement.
{"formula": "Ag2MgSiS4", "space_group": "I-4", "property": "point defect", "of": {"defect": "N on S's site"}, "method": {"name": "DD-RSH-CAM supercell at one k-point, with the atoms held where r²SCAN left them after a search in PBEsol, and corrected for its size", "program": "VASP 6.6.1, with our DFT code for the band gap and the permittivities, and pydefect 0.10.1 for the correction", "known_error": "Four deep acceptors' levels were 0.4 to 1.2 eV deeper than measured."}, "notes": ["Charges from +3 to −1 were calculated, in a supercell of 48 atoms whose images lie 10.5 Å apart. There, at one mean-value k-point, away from Γ, VASP relaxed 16 defect structures with PBEsol, and then, with r²SCAN, the best at each charge that the defect held. A relaxation stops, often at its first step in the second functional, once it is predicted to gain under 4 meV more in the first or 8 meV in the second, and that gain is counted. One that runs out of steps may have up to 50 meV left. The size correction (after Kumagai and Oba) uses a static permittivity of 7.3 to 7.9 by axis.", "VASP then ran DD-RSH-CAM on four of the defect's structures and on the perfect cell, with the atoms held. Those are the states that were stable in r²SCAN or might become so, and the hybrid hasn't tested any other charge. The valence-band top is the perfect cell's highest level, moved by r²SCAN's step from its k-point to the true top, and the gap of 3.6 eV is DD-RSH-CAM's by our DFT code. DD-RSH-CAM's share of exact exchange falls from 100% at short range to 19% at long range, which is the inverse of the crystal's electronic permittivity, and is half way between at 0.4 Å.", "Only the nearest neighbours are listed, so longer bonds may be left out.", "The remaining notes are on the crystal's structure and ground state.", "r²SCAN puts Cu's and Ag's filled d levels too high, so such a compound's gap is typically 0.6 to 1.1 eV too narrow, and can close."], "caution": "Some of these results are doubtful; see the notes after them.", "values": {"host_band_gap_eV": 3.63, "stable_charges": [1, 0, -1], "further_charges_may_be_stable": true, "transition_levels": [{"charges": "+1/0", "above_valence_band_eV": 0.36, "below_conduction_band_eV": 3.27}, {"charges": "0/-1", "above_valence_band_eV": 1.07, "below_conduction_band_eV": 2.56}]}, "structure": {"cell": {"a": 5.714, "c": 10.617}, "sites": [["Ag", "2a", 0, 0, 0], ["Ag", "2c", 0, 0.5, 0.25], ["Mg", "2b", 0, 0, 0.5], ["Si", "2d", 0, 0.5, 0.75], ["S", "8g", 0.2088, 0.276, 0.6348]], "relaxed_in": "r²SCAN", "starting_structure": "a calculated one from the Alexandria database"}, "ground_state": {"method": "r²SCAN", "program": "our DFT code", "energy_above_hull_meV_per_atom": 6, "magnetic_order": "none"}, "notes_on_the_results": {"notes": ["As the Fermi level rises through the gap, the defect's charge goes from +1 to 0, then −1. (+1/0) lies 0.36 eV above the valence-band top and 3.27 eV below the conduction-band bottom. (0/−1) lies 1.07 eV above the valence-band top and 2.56 eV below the conduction-band bottom.", "Counting from the valence-band top, the study from r²SCAN's energies, in HSE06's gap of 2.9 eV, has (0/−1) at 0.81 eV. That puts (0/−1) 2.11 eV below HSE06's conduction-band bottom. That study's energy at a charge of 0 isn't plain r²SCAN's, whose self-interaction tends to spread a carrier. The trapped hole's energy is taken from its orbital, as calculated in the same structure without that carrier.", "At a charge of −1, it has 1 Si at 1.67 Å, 1 Mg at 1.99 Å and 2 Ag at 2.23 to 2.28 Å, where S had 1 Si at 2.14 Å, 1 Mg at 2.44 Å and 2 Ag at 2.54 to 2.60 Å, and lies 0.3 Å off the site. At a charge of 0, with one unpaired electron and 59% of the atoms' spin on one N, it has 1 Si at 1.72 Å, 1 Mg at 2.07 Å and 2 Ag at 2.22 Å, where S had 1 Si at 2.14 Å, 1 Mg at 2.44 Å and 2 Ag at 2.54 to 2.60 Å, and lies 0.3 Å off the site. At a charge of +1, it has 1 Si at 1.72 Å, 1 S at 1.88 Å, 1 Mg at 2.09 Å and 1 Ag at 2.41 Å, where S had 1 Si at 2.14 Å, 1 Mg at 2.44 Å and 2 Ag at 2.54 to 2.60 Å (of which 1 Ag is now 3.90 Å away), and lies 0.9 Å off the site, and one S atom has moved 0.9 Å towards the defect's site.", "At a charge of 0, DD-RSH-CAM leaves a force of 0.7 eV/Å, net of any in the perfect cell, on an atom, so that state might gain up to some tenths of an eV by relaxing. With self-interaction taken out, the study in r²SCAN traps a hole 0.81 eV from the valence-band top, at a charge of 0. Methods can differ by half an eV or more on such a carrier, even on one structure.", "No starting structure put a second hole into the first one's distortion, so a state with two may lie lower than any here, which would deepen its level or add one."]}, "run_times": {"this_property": ["Our DFT code, r²SCAN DFPT permittivity and Born charges with their ground state (8 atoms, 5×5×5 k-mesh, further k-points of its own for the field's response): 17 s on 16 vCPUs (AMD EPYC).", "Our DFT code, RPA@r²SCAN dielectric matrix at one q-point with its ground state (8 atoms, 4 k-points, 723 empty bands, 150 eV screening cutoff): 13 s on 16 vCPUs (Intel Xeon).", "Our DFT code, DD-RSH-CAM single point (8 atoms, 4×4×4 k-mesh): 33 s on 16 vCPUs (Intel Xeon).", "Our DFT code, DD-RSH-CAM's screened stand-in single point with band energies (8 atoms, 4×4×4 k-mesh, bands at 1 k-point): 48 s on 16 vCPUs (Intel Xeon).", "Our DFT code, r²SCAN single point (8 atoms, 4×4×4 k-mesh): 7 s on 4 vCPUs (Intel Xeon).", "Our DFT code, HSE06 single point with band energies (8 atoms, 4×4×4 k-mesh, bands at 1 k-point): 26 s on 16 vCPUs (Intel Xeon).", "Our DFT code, r²SCAN single point with band energies (8 atoms, 5×5×5 k-mesh, bands at 4 k-points): 6 s on 4 vCPUs (Intel Xeon).", "Our DFT code, r²SCAN DFPT Γ-point phonons, permittivity and Born charges with their ground state (8 atoms, 5×5×5 k-mesh, further k-points of its own for the field's response): 38 s on 16 vCPUs (Intel Xeon).", "pydefect, finite-size charge corrections, 25 runs: 2 to 4 s each on 4 vCPUs, summing to 67 s.", "Its runs, timed or not, include those on the perfect crystal, and the semilocal search for the defect's structures."]}}